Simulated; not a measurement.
{"formula": "GaAlS3", "space_group": "C2/m", "property": "band gap", "method": {"name": "HSE06, without phonons or spin–orbit coupling, but for the values that name the coupling", "program": "dft", "known_error": "In our tests on 150 semiconductors to which it gave 1 to 4 eV, HSE06 missed the measured gap by 0.3 eV on average, and was up to about 1 eV too narrow in ionic ones."}, "notes": ["HSE06's band edges were sought on its k-mesh, at points where the ground state's bands lie at or near their edges, and where its own levels pointed to a narrower gap. So a place that symmetry doesn't fix is usually taken from those bands, and is only rough.", "Coordinates of k are in the reciprocal axes of the conventional cell."], "caution": "The crystal's structure or ground state is in some doubt; see the notes after the results.", "values": {"band_gap_eV": 2.91, "gap_type": "indirect", "valence_top_at": "near k = (0, 0.4, 0)", "conduction_bottom_at": "near k = (0, 0.49, 0)", "least_direct_gap_eV": 2.95, "least_direct_gap_at": "near k = (0, 0.48, 0)", "band_gap_with_spin_orbit_eV": 2.91}, "structure": {"cell": {"a": 12.299, "b": 3.488, "c": 9.923, "beta": 94.46}, "sites": [["Ga", "4i", 0.0728, 0, 0.3026], ["Al", "4i", 0.3412, 0, 0.0976], ["S", "4i", 0.1119, 0, 0.7542], ["S", "4i", 0.1509, 0, 0.0766], ["S", "4i", 0.361, 0, 0.5878]], "relaxed_in": "r²SCAN+rVV10", "starting_structure": "a calculated one from the Alexandria database"}, "ground_state": {"method": "r²SCAN+rVV10", "program": "dft", "energy_above_hull_meV_per_atom": 116, "band_gap_eV": 2.25, "magnetic_order": "none"}, "notes_on_the_results": {"notes": ["At their nearest, the two edges' k-points lie 0.16 Å⁻¹ apart.", "Spin–orbit coupling doesn't change the gap in r²SCAN on this structure, and so is taken not to change HSE06's.", "The remaining notes are on the crystal's structure and ground state.", "The crystal lies 116 meV per atom above another structure of this formula, one built by analogy with a form of GaCrSe₃, in space group Pnma."]}, "run_times": {"this_property": ["HSE06 single point with band energies (10 atoms, 60 k-points, bands at 6 k-points): 16 s on 16 vCPUs (AMD EPYC).", "r²SCAN single point, 2 runs (10 atoms): 6 s (60 k-points) and 20 s (180 k-points) on 4 vCPUs.", "r²SCAN single point with band energies (10 atoms, 60 k-points, bands at 107 k-points): 8 s on 16 vCPUs (AMD EPYC).", "r²SCAN single point with band energies, 2 runs (10 atoms, 60 k-points): 13 s (bands at 15 k-points) and 15 s (bands at 31 k-points) on 4 vCPUs (Intel Xeon).", "r²SCAN+SOC single point with band energies (10 atoms, 60 k-points, with a search for the band edges over many further k-points): 14 s on 16 vCPUs (Intel Xeon).", "Together these used 14 vCPU-minutes.", "Of these, the runs added for a study of the band edges with spin–orbit coupling (methods run: r²SCAN, r²SCAN+SOC) used 9.5 vCPU-minutes.", "A calculation may also rest on runs that weren't added for it."]}}